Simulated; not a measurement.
{"formula": "Sr6AuZn", "space_group": "I4/mmm", "property": "relaxed structure and formation energy", "method": {"name": "r²SCAN", "program": "dft", "known_error": "On alloys and other crystals with few anions or none in our tests, it missed measured formation enthalpies by 0.05 eV per atom and volumes by 1.5% on average. Its competing phases and elements may have used any of our builds. Put on one zero, their energies agreed within 0.13 meV per atom in nine of ten, but about one magnetic run in fifty ended in another state."}, "notes": ["A learned potential took the relaxation's first steps, and DFT finished it. No distortion of lower symmetry was looked for, except any that an order of spins or orbitals brings, so the crystal may be unstable against one.", "In our tests the cohesive energies of 22 transition metals missed by 0.4 eV per atom on average, and a compound carries its elements' errors in proportion.", "The states at the Fermi level are averaged over about 0.1 eV.", "A label such as Sr1 counts that element's sites, in the structure's order."], "structure": {"cell": {"a": 5.604, "c": 20.932}, "sites": [["Sr", "4e", 0, 0, 0.2513], ["Sr", "8g", 0, 0.5, 0.0871], ["Au", "2a", 0, 0, 0], ["Zn", "2b", 0, 0, 0.5]], "relaxed_in": "r²SCAN", "before_relaxation": {"source": "a calculated one from the Alexandria database", "space_group": "I4/mmm", "cell": {"a": 5.64, "c": 20.634}, "sites": [["Sr", "4e", 0, 0, 0.2513], ["Sr", "8g", 0, 0.5, 0.0898], ["Au", "2a", 0, 0, 0], ["Zn", "2b", 0, 0, 0.5]]}}, "values": {"formation_energy_eV_per_atom": null, "cohesive_energy_eV_per_atom": 2.2, "band_gap_eV": 0.0, "states_at_fermi_level_per_eV_per_atom": 0.59, "unenhanced_sommerfeld_coefficient_mJ_per_K2_per_mol_of_atoms": 1.38, "density_g_per_cm3": 3.98, "volume_Å3_per_atom": 41.09, "magnetic_order": "antiferromagnetic", "kind_of_order_is_decided_in_this_method": false, "net_moment_μB_per_formula_unit": 0.0, "dimensions_of_bonding": 3, "is_polar": false, "nearest_neighbours_Å": {"Sr–Au": 3.34, "Sr–Zn": 3.34, "Sr–Sr": 3.65}, "neighbours": {"Sr1": "12 Sr (4 at 3.96, 4 at 4.39 and 4 at 4.44 Å) [cuboctahedron]", "Sr2": "2 Au at 3.34 Å, 2 Zn at 3.34 Å and 9 Sr at 3.65 to 4.44 Å", "Au": "8 Sr at 3.34 Å [cube]", "Zn": "8 Sr at 3.34 Å [cube]"}, "shortest_distances_of_other_pairs_Å": {"Au–Zn": 3.96}, "energy_above_hull_meV_per_atom": null}, "notes_on_the_results": {"notes": ["The energy above the hull has no value, since the competing phases weren't searched for spins that no one atom holds, which could lower them too. Nor were the elements, so the formation energy, which such spins could change by much of its size, has no value either.", "The magnetic order is undecided, since the lowest states are too close to rank with confidence. The spin density's absolute value adds up to 2.27 μB per formula unit, and the moments within atomic spheres, without their signs, to 0.07. Before it's relaxed, this state lies 7.7 meV per atom below the one without spin. Another pattern of the spins is too close in energy to rank, so the pattern is in doubt, and with it the bands near the Fermi level. DFT often gives a metal weak moments that the real one lacks, so this one's may not be real.", "Its bands and formation energy have no values with spin–orbit coupling, since the run with it ended with other moments than the run without, which may or may not be the coupling's doing. Those runs have no gap, with the coupling or without it."]}, "run_times": {"relaxation_and_ground_state": ["The learned potential PET-MAD, first guess at the structure, which DFT may not use (8 atoms): 16 s on 4 vCPUs (AMD EPYC).", "r²SCAN single point, 3 runs (8 atoms): from 8 s (100 k-points, light settings) to 23 s (100 k-points, spin-polarised, light settings) on 4 vCPUs (AMD EPYC), summing to 47 s.", "r²SCAN relaxation, 3 runs (8 atoms): from 12 s (392 k-points, 4 steps) to 17 s (147 k-points, spin-polarised, 5 steps) on 16 vCPUs (AMD EPYC), summing to 45 s.", "r²SCAN single point, 21 runs: from 6 s (8 atoms, 72 k-points, light settings) to 6.0 min (8 atoms, 392 k-points, spin-polarised) on 4 vCPUs (Intel Xeon), summing to 37 min.", "r²SCAN relaxation (8 atoms, 392 k-points, spin-polarised, 5 steps): 5.9 min on 4 vCPUs (Intel Xeon).", "r²SCAN single point with band energies (8 atoms, 392 k-points, bands at 87 k-points, spin-polarised): 4.2 min on 4 vCPUs (Intel Xeon).", "r²SCAN single point with density of states (8 atoms, 75 k-points, 600-point k-mesh for the density of states, spin-polarised): 68 s on 4 vCPUs (Intel Xeon).", "r²SCAN+SOC single point with density of states (8 atoms, 75 k-points, 600-point k-mesh for the density of states): 9.8 min on 4 vCPUs (Intel Xeon).", "Together these used 4.1 vCPU-hours."]}}